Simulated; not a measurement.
{"formula": "Mg30ZnVO32", "space_group": "P4/mmm", "property": "orbital make-up of the electronic states", "method": {"name": "r²SCAN+U (U = 1 eV on V), with Löwdin's projections of the states", "program": "our DFT code", "known_error": "In our tests on eleven compounds of Cr to Ni, VASP's U, which acts on other orbitals than our DFT code's, gave the d states 1 to 9 points more of the valence edge, in one made the lowest empty state another band's, and moved the d states' centre up by up to 0.4 eV and the anion's p down by up to 0.6 in the five where those were compared, while another choice of orbitals often changes a share by 10 to 60% of itself."}, "notes": ["Our DFT code projects the states on free atoms' orbitals, made orthogonal by Löwdin's method, and our own script averages over energy, so counts and shares are approximate.", "A shell's centre is the mean energy of the middle 80% of its filled states, over all its element's atoms, and its marks are the means around their 10% and 90% points. Its count includes its share of the bonds, so a formally empty shell has one too.", "What a shell has below the lowest energy that is counted, as in the 2s bands of N, O and F, is left out, so its count can be short.", "In our tests against measurement (in arXiv:1505.05245 and arXiv:2007.11150), r²SCAN put the d states of Zn and Cd 1.6 to 3.2 eV too high.", "Energies are from the valence-band top, and states are counted down to −12 eV, or −17 for Zn 3d. A shell may have gaps between its marks, so its centre is a mean and needn't be a level. Weight in a distant band can pull a mark far out, and the centre too.", "The U lowers the filled states of the shell that it acts on and raises the empty ones, so these figures depend on its size.", "The shares of the highest filled and the lowest empty state are means over any states that are degenerate with them. Those within 0.3 eV can differ, since a flatter band nearby can outweigh that state.", "The remaining notes are on the crystal's structure and ground state.", "In our tests on oxides, the gap in r²SCAN with a U missed measured ones by 0.5 eV on average, and was about as often too wide as too narrow.", "r²SCAN+U can choose the wrong magnetic order, or give one to a crystal that really has none."], "caution": "Some of these results are doubtful; see the notes after them.", "values": {"filled_shells": {"Zn 3d": {"electrons_per_atom": 9.9, "centre_eV": -6.98, "lower_mark_eV": -7.6, "upper_mark_eV": -4.6}, "V 3d": {"electrons_per_atom": 3.6, "centre_eV": -1.07, "lower_mark_eV": -5.8, "upper_mark_eV": 0.0}, "O 2p": {"electrons_per_atom": 5.5, "centre_eV": -4.85, "lower_mark_eV": -6.8, "upper_mark_eV": -3.5}}, "shares_within_0.3_eV_of_the_valence_band_top_percent": {"V 3d": 86, "O 2p": 12, "the rest": 2}, "shares_within_0.3_eV_of_the_conduction_band_bottom_percent": {"O 2p": 4, "the rest": 95}, "shares_of_the_highest_filled_state_percent": {"V 3d": 86, "O 2p": 13, "the rest": 2}, "shares_of_the_lowest_empty_state_percent": {"O 2p": 1, "the rest": 99}, "other_spins_edge_below_the_valence_band_top_eV": 2.86, "other_spins_edge_above_the_conduction_band_bottom_eV": 0.04, "top_and_bottom_have_opposite_spins": false}, "structure": {"cell": {"a": 8.423, "c": 8.423}, "sites": [["Mg", "1a", 0, 0, 0], ["Mg", "1c", 0.5, 0.5, 0], ["Mg", "2e", 0, 0.5, 0.5], ["Mg", "2f", 0, 0.5, 0], ["Mg", "4j", 0.2499, 0.2499, 0], ["Mg", "4k", 0.2495, 0.2495, 0.5], ["Mg", "8s", 0.2499, 0, 0.25], ["Mg", "8t", 0.2495, 0.5, 0.2496], ["Zn", "1b", 0, 0, 0.5], ["V", "1d", 0.5, 0.5, 0.5], ["O", "2g", 0, 0, 0.247], ["O", "2h", 0.5, 0.5, 0.2455], ["O", "4i", 0, 0.5, 0.2494], ["O", "4l", 0.25, 0, 0], ["O", "4m", 0.2523, 0, 0.5], ["O", "4n", 0.2496, 0.5, 0], ["O", "4o", 0.2456, 0.5, 0.5], ["O", "8r", 0.25, 0.25, 0.2504]], "relaxed_in": "r²SCAN+U (U = 1 eV on V)", "starting_structure": "a calculated one from the Materials Project"}, "ground_state": {"method": "r²SCAN+U", "program": "our DFT code", "energy_above_hull_meV_per_atom": 13, "magnetic_order": "ferromagnetic", "kind_of_order_is_decided_in_this_method": false}, "notes_on_the_results": {"notes": ["The rest of the states lies in shells that aren't named, such as most elements' outer s, or in no orbital, as between the atoms. At the conduction-band bottom it is so large that the named shells are a poor description. Most metals' empty p shells aren't projected on, so their neighbours' counts and shares take in part of that weight.", "The remaining notes are on the crystal's structure and ground state.", "The magnetic order is undecided, since the lowest states are too close to rank with confidence. The spins lie 8.4 Å or more apart and hardly couple, so they would be paramagnetic at all but the lowest temperatures."]}, "run_times": {"this_property": ["Our DFT code, r²SCAN+U single point with density of states (64 atoms, 3×3×3 k-mesh, 7×7×7 k-mesh for the density of states, spin-polarised): 4.4 min on 16 vCPUs (Intel Xeon)."]}}